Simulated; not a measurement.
{"formula": "Cd2ZnSe3", "space_group": "Imm2", "property": "piezoelectric response", "method": {"name": "r²SCAN+rVV10, from the Berry phases and stresses of strained cells, the Born charges and the vibrations at Γ, at 0 K, with the response to a field in r²SCAN", "program": "dft", "known_error": "In our tests of r²SCAN on three crystals like wurtzite, d₃₃ was 2 to 20% from the measured one, and a soft crystal's coefficients, or those whose electrons' and atoms' parts largely cancel, can be much further off."}, "notes": ["The coefficients are the independent ones of one domain, in Voigt's notation, with x along a and y in the plane of a and b. e is for a held strain, and d for a free crystal.", "The remaining notes are on the crystal's structure and ground state.", "The gap in r²SCAN+rVV10 is typically 20 to 30% too narrow, by our tests."], "caution": "Some of these results are doubtful; see the notes after them.", "structure": {"cell": {"a": 4.181, "b": 12.612, "c": 5.973}, "sites": [["Cd", "4d", 0, 0.3367, 0], ["Zn", "2a", 0, 0, 0.0014], ["Se", "2b", 0, 0.5, 0.7235], ["Se", "4d", 0, 0.1586, 0.7676]], "relaxed_in": "r²SCAN+rVV10", "starting_structure": "a calculated one from the Alexandria database"}, "values": {"largest_longitudinal_e_C_per_m2": 0.2, "largest_longitudinal_d_pC_per_N": 3.9, "largest_shear_d_pC_per_N": 7.0, "size_of_hydrostatic_d_pC_per_N": 0.2, "largest_longitudinal_g_mV_m_per_N": 44.0, "largest_thickness_coupling_k2_percent": 0.5, "largest_shear_thickness_coupling_k2_percent": 1.5, "largest_clamped_film_e31f_C_per_m2": 0.21, "largest_harvesting_figure_GPa": 0.5, "e_C_per_m2": {"e15": 0.18, "e24": -0.19, "e31": 0.16, "e32": -0.17, "e33": 0.02}, "d_pC_per_N": {"d15": 6.9, "d24": -7.0, "d31": 2.8, "d32": -3.3, "d33": 0.8}, "elastic_constants_GPa": {"C11": 85.8, "C12": 34.5, "C13": 50.4, "C22": 90.1, "C23": 52.3, "C33": 73.8, "C44": 26.5, "C55": 26.0, "C66": 10.2}}, "ground_state": {"method": "r²SCAN+rVV10", "program": "dft", "energy_above_hull_meV_per_atom": 8, "magnetic_order": "none"}, "notes_on_the_results": {"notes": ["The longitudinal e is largest in size along (x, y, z) = (0.81, 0.00, 0.59), at +0.20 C/m². Of that, −0.76 comes from the electrons with the atoms held, and +0.96 from the atoms' shifts, to which the vibration at 173 cm⁻¹ (60% Se and 35% Cd, by kinetic energy) gives +0.55.", "A plate's most nearly longitudinal thickness vibration has a coupling k² of up to 0.5%, with the plate's normal along (x, y, z) = (0.81, 0.00, 0.58). Along it, the static permittivity with the cell held is 9.8, and the stiffness against stretching is 92 GPa. A shear thickness vibration's k² is up to 1.5%, with the normal along b.", "In a film that its substrate holds in the plane, the transverse coefficient e₃₁,f, which is the charge on its faces for a stretch in the plane, is up to 0.21 C/m² in size, with the film's normal along (x, y, z) = (0.00, 0.82, 0.58). The harvesting figure e₃₁,f²/ε is up to 0.5 GPa, with the normal along (x, y, z) = (0.00, 0.82, 0.58), where the film's relative permittivity is 9.8.", "In size, the largest longitudinal d is 3.9 pC/N, along (x, y, z) = (0.80, 0.00, 0.60). The largest voltage coefficient g of a plate with electrodes on its faces, which is d over the free crystal's permittivity, both along its normal, is 44.0 mV m/N, along (x, y, z) = (0.80, 0.00, 0.61). The largest shear coefficient of any cut is 7.0 pC/N in size, with the field along b, and the shear in a plane that contains the field. The hydrostatic coefficient, which is the polarisation that an equal pressure on all sides gives, is 0.2 pC/N in size. For a field along the polar axis, in whichever sense gives the larger result, the least of the three principal strain coefficients is −2.8 pC/N.", "The electrons' and the atoms' parts largely cancel, so e and the figures that follow from it are rough."]}, "run_times": {"this_property": ["r²SCAN+rVV10 finite-difference Γ-point phonons with their ground state (6 atoms, 144 k-points): 3.1 min on 16 vCPUs (Intel Xeon).", "r²SCAN DFPT permittivity and Born charges with their ground state (6 atoms, 144 k-points, 672-point k-mesh for the field's response in a reduced basis): 2.2 min on 16 vCPUs (AMD EPYC).", "r²SCAN+rVV10 single point with Berry-phase polarisation (6 atoms, 8×8×8 k-mesh): 77 s on 4 vCPUs (AMD EPYC).", "r²SCAN+rVV10 single point with Berry-phase polarisation, 6 runs (6 atoms, 8×8×8 k-mesh): 22 to 64 s each on 16 vCPUs, summing to 4.6 min.", "Together these used 2.7 vCPU-hours."]}}